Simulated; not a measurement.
{"formula": "CaHgSn", "space_group": "P6_3mc", "property": "barrier to an atom's migration", "of": {"atom": "Ca", "mechanism": "interstitial", "path": "the easiest that leads in all three directions"}, "method": {"name": "r²SCAN in a supercell, on paths from nudged elastic bands in the learned potential PET-MAD", "program": "The DFT code, with UPET 0.3.1 and ASE 3.30 for the paths", "known_error": ""}, "notes": ["The barrier is the least energy, above the lowest form of one isolated interstitial, at which the hops that were found join into one network in three directions. The energy to make the interstitial, its binding to other defects, and zero-point motion are left out.", "The supercell has 54 atoms and repeats every 11.4 Å, with the crystal's lattice held. The interstitial is neutral, since the crystal is a metal.", "The potential's own figures and the hops' lengths come from structures that the learned potential PET-MAD relaxed and DFT didn't. The potential was trained on r²SCAN.", "The search follows a limited number of forms and hops, and can miss a lower path.", "Fixed settings of the search for hops, unless a run says otherwise: BFGS relaxes the defect's forms to 0.015 eV/Å or for 150 steps, whichever comes first. Each hop is first relaxed halfway along, in up to 5 of the roomiest ways past the atoms in between. Only hops that may bear on a barrier, and a few more, get a band, by one of those ways. Another way gets one only if its middle lies below that band's top, so a lower way can be missed. A band starts with 5 to 9 images between its ends, and has springs of 1 eV/Å² and the improved tangent. FIRE moves it to 0.3 eV/Å or for 25 steps, and then, with its top image climbing and looser limits for the others, to 0.04 eV/Å or for 80 steps. A band that passes a resting place is split there. A top image that hasn't settled is then moved on its own, by BFGS. A hop is given up if its ends relax to other places, if over 0.12 eV/Å is left on its top image, or if an atom jumps over 2.2 Å between images. In a larger cell BFGS relaxes each form and saddle to 0.01 eV/Å or for 110 steps, with a saddle kept from moving along its unstable mode, or along its band if none is found. It counts as lost there if its fastest atom's distance to one of its 4 nearest neighbours changes by over 0.3 Å. Any band still running 120 minutes into the search is stopped, and so is any relaxation at 180 minutes.", "Fixed settings of the denser bands in PET-MAD: up to 12 hops that still have no saddle, and may decide the easiest path or the barrier that was asked for, get such bands from two starts, and keep the lower. Those have 7 to 35 images between their ends, whatever number the run has set, and springs of 5 eV/Å². FIRE moves them whole for up to 250 steps, and only then do their top images climb, by BFGS. They are given up 220 minutes into the search, and in this potential the search's other two limits on time are 180 minutes longer than usual.", "Fixed settings of DFT's correction of a hop: it takes up to 10 quasi-Newton steps, which start from the potential's force constants and move no atom over 0.2 Å. They end once the next is predicted to change the energy by under 0.02 eV, or 0.06 after the last that is allowed, and that change is added. A saddle whose first forces reach 0.15 eV/Å (rms) is also tested by a step off it, if any step is left.", "The values leave out spin–orbit coupling."], "caution": "Some of these results are doubtful; see the notes after them.", "values": {"barrier_in_all_three_directions_eV": 2.75, "hops_calculated_in_DFT": [{"between": "two like interstitial sites", "atoms_move_by_Å": [4.56, 2.81], "saddle_above_the_lowest_form_eV": 2.75}, {"between": "two like interstitial sites", "atoms_move_by_Å": [4.56, 2.81], "saddle_above_the_lowest_form_eV": 2.75}, {"between": "two like interstitial sites", "atoms_move_by_Å": [5.05, 2.81], "saddle_above_the_lowest_form_eV": 2.75}], "neighbours_of_the_atom_that_moves_farthest": {"at_the_limiting_saddle": "2 Ca at 2.74 to 2.81 Å, 3 Hg at 2.86 to 2.93 Å and 3 Sn at 2.89 to 2.94 Å", "nearest_other_atom_there": "Sn at 4.49 Å"}, "by_the_learned_potential_alone": {"barrier_in_all_three_directions_without_size_correction_eV": 2.74, "energies_along_the_limiting_hop_without_size_correction_eV": [0.0, 0.66, 1.96, 2.64, 2.74, 2.72, 2.58, 2.17, 1.31, 0.44, 0.06], "limiting_hop_bows_by_Å": 1.3}}, "structure": {"cell": {"a": 4.834, "c": 7.809}, "sites": [["Ca", "2a", 0, 0, 0], ["Hg", "2b", "1/3", "2/3", 0.1854], ["Sn", "2b", "1/3", "2/3", 0.7873]], "relaxed_in": "r²SCAN", "starting_structure": "a calculated one from the Materials Project"}, "ground_state": {"method": "r²SCAN", "program": "dft", "energy_above_hull_meV_per_atom": 0, "magnetic_order": "none"}, "notes_on_the_results": {"notes": ["As the potential relaxes it in this supercell, without DFT, the interstitial is at (0.33, 0.67, 0.46), with 4 Hg at 2.81 to 3.24 Å, 4 Sn at 2.89 to 3.08 Å and 3 Ca at 3.15 Å.", "The barrier isn't corrected for the strain between the defect and its periodic copies, which is often worth 0.1 eV. The potential's correction, from a cell of 216 atoms (18.5 Å), wasn't applied, since not every form and saddle could be followed into that cell.", "On the potential's interstitial and saddle, r²SCAN found forces of 0.07 eV/Å (rms). Relaxing them in r²SCAN moved atoms by up to 0.06 Å. That took 1 step for the interstitial and 1 step for the saddle.", "Of 6 candidate hops, the potential has a finished band for 4. The search dropped 2 of the 6 beforehand, for lying over about 5 eV halfway or for sliding to another resting place. With no correction for the cell's size, it has the limiting hop's top at 2.74 eV. The lowest hop that this calculation left to the potential is one in which 2 atoms move together, by 2.81 and 2.81 Å, with its top at 1.07 eV.", "The easiest path, which crosses the crystal in the ab plane, takes 0.91 eV with a size correction, by a calculation that rests partly on structures which only the potential relaxed.", "In the supercell the potential has 1.07 eV for the saddle that limits its own easiest path, and on the same structures, with no atom moved, a second potential, PET-OMat, has 1.06 eV."]}, "run_times": {"this_property": ["The learned potential PET-MAD, relaxations and nudged elastic bands for an interstitial's hops, then single points of the smaller cell in PET-OMat (55 atoms, at least 4 paths, minima and saddles relaxed again with 217 atoms): 6.4 min on 16 vCPUs (AMD EPYC).", "The learned potential PET-MAD, finite-difference Hessian to precondition DFT's steps, 4 runs (55 atoms): 28 to 35 s each on 4 vCPUs (Intel Xeon), summing to 2.1 min.", "r²SCAN single point, 8 runs (55 atoms, 50 k-points): 38 s to 3.6 min each on 16 vCPUs, summing to 20 min.", "Together these used 7.2 vCPU-hours."]}}